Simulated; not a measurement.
{"film": "hydrogenated amorphous carbon (a-C:H) with 36% H", "guest": "Sc", "charge": "0", "method": "Plane-wave PAW DFT in our DFT code, at Γ, in fixed periodic cells with one added atom of the guest. Many starts were proposed by a learned potential, and r²SCAN found every structure here, with a cutoff of 330 eV, coarse grids and a held total spin. Energies are single points at those structures, with a free spin and the program's search for lower electronic states, in r²SCAN, r²SCAN+rVV10 and PBEsol at 570 eV, and in HSE06 and DD-PBE0 at 510 eV. (The cutoffs are smooth, and the program's warnings quote their upper ends, 10% higher.) Another method may prefer another site, spin or path than r²SCAN's. DD-PBE0 is PBE0 with 1/ε∞ of exact exchange, here 0.27. A full shell with a wide gap was tested for a magnetic state only in r²SCAN. There is no spin–orbit coupling, and no thermal or zero-point term. A cell's highest filled and lowest empty Kohn–Sham levels are given where they lie at the guest, shifted for its images, which can put them outside the gap.", "cells": "The film is modelled by 5 periodic cells, with no surface, which were chosen from 12 for a low energy and a wide gap. Each was built from chosen groups, with no dangling bond, by Wooten, Winer and Weaire's bond switching on our own rough springs, at a chosen 1.75 g/cm³, so its chemistry is assumed, and a deposited film has more defects. The learned potential PET-MAD-S 1.6 then relaxed each, with or without a brief anneal, and kept whichever of 20 or more local disturbances lowered it, and r²SCAN+rVV10 relaxed it to zero stress. This record uses 2 of them.", "check_against_measurements": "This film and charge haven't been checked. In the method's main check, which it missed, singly charged ions' barriers in SiO₂ and As₂Se₃ were about a quarter too low. Six looser comparisons were from 56% too low to 31% too high, and four disputed or doubtful measurements were missed by factors of 2 to 9.", "known_errors": "Cells' barriers scatter by a median 21% of their mean. A missed chain leaves a barrier too high, and a missed site too low. Searched twice as hard from another seed, 11 barriers under 2.8 eV moved by a mean of 7% (37% at worst). Higher ones are usually too high: 11 moved by a mean of 12% (39% at worst), mostly downwards. The RPA, at r²SCAN's structures, differed from 113 full shells' barriers by a mean of 4%, and VASP's r²SCAN from 14 barriers by 1%. In cells four times as large, 9 barriers at charge +1 moved by a mean of 1.4%, and 3 other saddles weren't found again. Real films have rarer and deeper traps, and other defects, than a few small cells do.", "film_alone": {"atoms_in_a_cell": {"C": 96, "H": 54}, "density_g_per_cm3": 1.75, "r²SCAN_permittivity_at_Γ_as_a_median_of_three_cells": {"static": 3.82, "optical": 3.73}, "gap_at_Γ_eV": {"r²SCAN": 2.42, "r²SCAN+rVV10": 2.41, "PBEsol": 2.22, "HSE06": 3.15, "DD-PBE0": 4.03}}, "definitions": "A cell's barrier is the highest top on the lowest chain of hops found that takes the guest from its lowest site to a site at least 10 Å away, and counts from the lowest site. The search, in r²SCAN, pulled the guest from the low sites in many directions, ran elastic bands between some of them, converged the saddles that mattered, and relaxed to both sides of each. The other methods were run only at the first site and r²SCAN's one or two highest tops, so they can miss their own highest. It's that atom's own barrier, with no field and no other defect. The charge is the whole cell's, and the barrier has no correction for its images. The film's strain energy is that of its atoms as they stand, with the guest taken away, over the untouched film. Its lasting change compares the last site with the first, each emptied and relaxed. Two of the film's atoms count as bonded up to 0.33 Å over their covalent radii's sum, unless both are Si, Ge, B or P and they share two or more N, O or C neighbours. A bond is listed as broken or made only if their distance also changes by over 0.5 Å, and a metal's contacts with metals, Si or Ge aren't listed.", "this_charge's_mean_energy_over_the_stablest_at_mid-gap_eV": {"r²SCAN": 0.0, "HSE06": 0.0}, "methods_spread_percent_of_r²SCAN's": 7, "methods_agree_on_the_cells'_order": true, "by_cell": {"cell 1": {"search": "5 paths that a learned potential proposed, 223 pulls (28 of them drawing together atoms of the film that had lost a bond) and 11 bands met 102 sites and 19 converged saddles, in 9,084 force calls, of which the last 3,850 gained little or nothing.", "r²SCAN": {"lowest_site": {"film's_bonds_changed": {"broken": {"C–H": 1}}, "neighbours_Å": "H 1.88, H 2.23, C 2.29, C 2.33, C 2.44, C 2.48, C 2.57", "guest's_Bader_charge_e": 1.7, "cell's_moment_μB": 1.0, "guest's_Hirshfeld_moment_μB": 0.37, "highest_filled_level": {"over_the_film's_valence_edge_eV": 0.86, "share_on_the_guest": 0.31}, "lowest_empty_level": {"over_the_film's_valence_edge_eV": 1.69, "share_on_the_guest": 0.24}, "film's_strain_energy_eV": 3.59, "atoms_within_3.6_Å_of_the_guest_xyz": "H 1.62 -0.78 -0.53; H -1.88 -0.60 -1.05; C -1.71 0.58 1.42; C -1.71 -0.85 1.33; C -1.59 0.22 -1.71; C -1.83 1.55 0.41; C -1.73 1.44 -1.03; C 0.90 0.90 2.24; H 1.28 1.69 1.59; H -0.74 -1.91 -1.90; H 0.41 -2.15 1.89; C 1.62 -0.21 2.57; H 1.00 0.74 -3.04; H -1.68 2.38 -1.58; H 1.02 -3.15 0.23; C -1.47 -1.60 2.68; C -1.66 1.19 2.78; H 1.70 -0.90 -2.87; C -3.10 -1.34 0.83; H -3.24 -1.27 -0.25; C -0.17 1.16 3.30; C -0.85 -1.71 -2.96; C 0.00 -2.06 2.91; H 0.16 -1.47 -3.28; C -1.75 -0.42 -3.11"}, "highest_top": {"distance_from_the_lowest_site_Å": 5.0, "film's_bonds_changed_since_then": {"made": {"C–H": 1}}, "neighbours_Å": "H 2.13, C 2.15, C 2.16, H 2.38, H 2.45, H 2.46, H 2.49, H 2.55", "guest's_Bader_charge_e": 1.24, "cell's_moment_μB": 1.0, "guest's_Hirshfeld_moment_μB": 0.62, "highest_filled_level": {"over_the_film's_valence_edge_eV": 1.9, "share_on_the_guest": 0.48}, "film's_strain_energy_eV": 1.18}, "hops": [{"top_eV": 2.26, "neighbours_at_the_top_Å": "H 2.10, C 2.16, C 2.24, H 2.28, C 2.43, C 2.51", "next_site_eV": 0.87, "neighbours_there_Å": "C 2.25, C 2.26, C 2.29, C 2.39, H 2.42", "guest_moves_Å": 4.5, "film's_largest_move_Å": 3.4, "lesser_sites_passed": 3}, {"top_eV": 2.02, "neighbours_at_the_top_Å": "C 2.16, H 2.21, C 2.22, C 2.24, C 2.27, C 2.28, C 2.34, C 2.47", "next_site_eV": 1.53, "neighbours_there_Å": "H 2.04, C 2.15, C 2.21, H 2.27, C 2.34, C 2.35, C 2.36, H 2.48", "guest_moves_Å": 2.2, "film's_largest_move_Å": 0.6}, {"neighbours_at_the_top_Å": "H 2.13, C 2.15, C 2.16, H 2.38, H 2.45, H 2.46, H 2.49, H 2.55", "next_site_eV": 1.02, "neighbours_there_Å": "H 1.85, H 2.14, C 2.23, C 2.31, C 2.40, C 2.50, C 2.52", "guest_moves_Å": 2.0, "film's_largest_move_Å": 1.8, "lesser_sites_passed": 2}, {"top_eV": 2.13, "neighbours_at_the_top_Å": "H 1.94, C 2.16, C 2.20, C 2.28, H 2.41, H 2.54, C 2.96", "next_site_eV": 0.6, "guest_moves_Å": 2.6, "film's_largest_move_Å": 1.7, "lesser_sites_passed": 1}, {"top_eV": 1.83, "neighbours_at_the_top_Å": "C 2.09, H 2.11, C 2.18, H 2.24, C 2.29, H 2.39", "next_site_eV": 0.61, "neighbours_there_Å": "H 1.82, H 2.06, H 2.09, C 2.23, C 2.31, H 2.44, C 2.49, C 2.61", "guest_moves_Å": 2.6, "film's_largest_move_Å": 1.2, "lesser_sites_passed": 1}, {"top_eV": 1.21, "neighbours_at_the_top_Å": "H 1.84, H 2.08, H 2.20, H 2.26, C 2.26, C 2.27, H 2.30", "next_site_eV": 0.77, "neighbours_there_Å": "H 1.87, H 2.04, H 2.22, C 2.26, C 2.37, C 2.38, H 2.38, H 2.58", "guest_moves_Å": 2.7, "film's_largest_move_Å": 2.0}], "film's_bonds_changed_at_the_end": {"broken": {"C–H": 1}, "made": {"C–H": 1}}, "lasting_change_in_the_film_eV": 1.77}}, "cell 2": {"search": "9 paths that a learned potential proposed, 642 pulls (165 of them drawing together atoms of the film that had lost a bond) and 16 bands met 256 sites and 71 converged saddles, in 27,596 force calls, of which the last 7,218 gained little or nothing.", "r²SCAN": {"lowest_site": {"film's_bonds_changed": {"broken": {"C–H": 4}, "made": {"C–H": 4, "C–C": 1}}, "neighbours_Å": "H 1.97, C 2.13, C 2.16, C 2.35, C 2.43, C 2.67, C 2.73", "guest's_Bader_charge_e": 1.72, "cell's_moment_μB": 1.0, "guest's_Hirshfeld_moment_μB": 0.01, "film's_strain_energy_eV": 1.7, "atoms_within_3.6_Å_of_the_guest_xyz": "H -0.76 -1.74 -0.52; C -0.21 1.64 -1.34; C 2.16 -0.09 0.00; C -0.50 0.73 2.18; C -1.51 -0.21 1.89; C 1.95 0.91 1.12; C -1.72 1.43 -1.19; C 0.97 0.50 2.35; C -1.72 -1.63 -1.07; H -0.26 -0.19 -2.60; H 2.36 -1.07 0.48; C 0.27 2.64 -0.26; C -2.41 -0.17 -1.13; C -0.88 2.47 0.75; C -1.36 -1.63 1.89; H 1.21 -1.98 -1.66; C -2.00 2.05 0.13; C 1.61 2.38 0.56; H 0.15 1.78 -2.35; H 1.23 -0.52 2.64; C -0.72 2.26 2.26; C -0.22 -1.17 -3.08; C -3.01 0.29 1.36; C 1.20 -1.71 -2.72; C -1.33 -2.02 -2.49; C 3.38 0.33 -0.80; H 2.31 1.79 -1.91; C -3.51 -0.19 -0.08; H -2.86 -0.21 -2.13; H -2.31 1.83 -2.03"}, "highest_top": {"distance_from_the_lowest_site_Å": 10.7, "film's_bonds_changed_since_then": {"broken": {"C–H": 1}, "made": {"C–H": 1}}, "neighbours_Å": "H 1.97, H 1.97, H 1.99, H 2.08, C 2.15, C 2.29, C 2.43, C 2.44", "guest's_Bader_charge_e": 1.72, "cell's_moment_μB": 1.0, "guest's_Hirshfeld_moment_μB": 0.01, "lowest_empty_level": {"over_the_film's_valence_edge_eV": 1.41, "share_on_the_guest": 0.48}, "film's_strain_energy_eV": 3.53, "atoms_within_3.6_Å_of_the_guest_xyz": "H 0.15 -0.90 1.74; H -1.71 -0.16 -0.97; H -1.28 0.48 1.44; H 1.04 1.81 0.00; C -1.45 1.35 0.73; C -0.20 -1.80 -1.15; C 1.06 -1.27 -1.59; C 1.03 -0.32 2.12; C 2.14 0.22 1.14; C -1.59 -1.21 -1.40; C 2.33 -0.72 -0.10; H 1.04 -0.37 -2.23; C 1.93 1.69 0.66; H -1.99 -1.46 1.30; H -0.19 -2.80 -0.71; H 2.38 -1.75 0.29; C -1.02 2.48 1.71; C 0.66 0.78 3.09; H 1.49 -1.14 2.67; H 1.83 -1.94 -1.96; C -3.00 1.29 0.74; C 0.32 2.23 2.51; C -2.64 -2.03 -0.67; C -2.96 -1.59 0.77; H -0.94 3.14 -1.25; C 1.57 2.69 1.77"}, "hops": [{"top_eV": 2.21, "neighbours_at_the_top_Å": "H 1.90, H 1.96, H 2.19, C 2.30, C 2.38, C 2.48, C 2.48", "next_site_eV": 1.59, "neighbours_there_Å": "H 1.89, C 2.22, H 2.25, H 2.25, C 2.41, C 2.49", "guest_moves_Å": 2.2, "film's_largest_move_Å": 2.1, "lesser_sites_passed": 1}, {"top_eV": 2.0, "neighbours_at_the_top_Å": "H 1.97, C 2.20, C 2.33, C 2.33, C 2.45, H 2.58", "next_site_eV": 0.84, "neighbours_there_Å": "C 2.23, H 2.29, C 2.37, C 2.39, C 2.43, C 2.43, C 2.49", "guest_moves_Å": 2.4, "film's_largest_move_Å": 1.0}, {"top_eV": 3.21, "top_is": "a site with next to no barrier beside it", "neighbours_at_the_top_Å": "H 2.08, C 2.17, H 2.19, C 2.23", "next_site_eV": 1.93, "neighbours_there_Å": "H 2.02, C 2.08, C 2.09, C 2.17, H 2.25, C 2.33", "guest_moves_Å": 3.9, "film's_largest_move_Å": 1.5, "lesser_sites_passed": 2}, {"top_eV": 2.69, "neighbours_at_the_top_Å": "H 2.07, C 2.08, H 2.17, C 2.17, H 2.55", "next_site_eV": 2.39, "neighbours_there_Å": "H 2.01, C 2.11, H 2.13, H 2.27, H 2.29, C 2.37", "guest_moves_Å": 1.9, "film's_largest_move_Å": 1.3, "lesser_sites_passed": 1}, {"top_eV": 2.84, "neighbours_at_the_top_Å": "H 1.91, H 2.07, H 2.07, C 2.13, H 2.17, C 2.18", "next_site_eV": 2.18, "neighbours_there_Å": "H 1.96, C 2.10, H 2.14, C 2.39, H 2.41, H 2.50, C 2.52", "guest_moves_Å": 0.1, "film's_largest_move_Å": 2.3}, {"top_eV": 3.31, "neighbours_at_the_top_Å": "H 1.97, H 1.97, H 1.99, H 2.08, C 2.15, C 2.29, C 2.43, C 2.44", "next_site_eV": 2.73, "guest_moves_Å": 1.9, "film's_largest_move_Å": 2.1, "lesser_sites_passed": 1}], "film's_bonds_changed_at_the_end": {"broken": {"C–C": 1, "C–H": 1}, "made": {"C–H": 1}}, "lasting_change_in_the_film_eV": -2.09}}}, "doubts": ["Some of these results are doubtful; see the notes after them."], "notes_on_the_results": {"doubts": ["In cell 1 the guest leaves the film damaged, so a lower way probably exists, which may be a collective one.", "At the lowest site in cell 2, in r²SCAN, r²SCAN+rVV10, PBEsol, HSE06 and DD-PBE0, much of the spin lies in the film, away from the guest.", "At the lowest site in cell 2, the program questions the state or energy in r²SCAN, r²SCAN+rVV10 and PBEsol (unconfirmed_state).", "At the highest top in cell 2, in r²SCAN, r²SCAN+rVV10 and PBEsol, an electron lies in the film, away from the guest.", "At the highest top in cell 2, in HSE06 and DD-PBE0, much of the spin lies in the film, away from the guest.", "At the highest top in cell 2, the program questions the state or energy in r²SCAN, r²SCAN+rVV10, PBEsol, HSE06 and DD-PBE0 (unconfirmed_state)."]}, "run_times": ["further relaxations at one charge, in r²SCAN at the searches' cutoff, in our DFT code, 2 runs (151 atoms): 117 to 138 s each on one H100.", "a stretch of the search for hops, in r²SCAN at the searches' cutoff, in our DFT code, 5 runs (151 atoms): 81 to 4,219 s each on one H100.", "searches for saddles and their ends with a learned potential, and not DFT, 4 runs (151 atoms): 491 to 580 s each on one shared H100.", "saddles from proposed paths, in r²SCAN at the searches' cutoff, in our DFT code, 2 runs (151 atoms): 127 to 433 s each on one H100.", "bands that could complete a lower chain, in r²SCAN at the searches' cutoff, in our DFT code (151 atoms): 67 s on one H100.", "single points in r²SCAN, with the search for lower states, in our DFT code, 8 runs (150 to 151 atoms): 272 to 1,072 s each on 8 vCPUs (AMD EPYC 9755).", "single points in r²SCAN, then r²SCAN+rVV10, then PBEsol, with the search for lower states, in our DFT code, 6 runs (151 atoms): 156 to 511 s each on 8 vCPUs (AMD EPYC 9755).", "single points in HSE06, then DD-PBE0, with the search for lower states, in our DFT code, 6 runs (151 atoms): 27 to 61 s each on one H100.", "relaxations of the film with the guest taken out, in r²SCAN at the searches' cutoff, in our DFT code, 2 runs (150 atoms): 423 to 455 s each on 4 vCPUs (AMD EPYC 9755)."]}